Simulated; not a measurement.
{"formula": "Cr3PdN", "space_group": "P-4m2", "property": "electric field gradients and quadrupole couplings", "method": {"name": "r²SCAN", "program": "dft", "known_error": "In our tests on 74 crystals, none a known magnet or with a U, 83 quadrupole couplings lay typically 10% from the measured ones, but small ones can be far off, and in four salts with nearly degenerate d orbitals Fe's Mössbauer splittings were mostly 1.6 to 3 times too large."}, "notes": ["The gradients are for atoms at rest. Vzz is the tensor's principal value of largest size. A coupling is the size of eQVzz/h, for the isotope's tabulated quadrupole moment Q (Stone, IAEA, INDC(NDS)-0833, 2021). A site's number counts its element's sites in the structure's order.", "The gradients are those of the magnetic state, whose order, uneven filling of the orbitals or slight distortion can give a site a gradient or an asymmetry that the structure's symmetry forbids. Where it makes a site's atoms differ, the largest is given. An NQR line leaves out the hyperfine field of that order, which would split it.", "The remaining notes are on the crystal's structure and ground state.", "A non-collinear magnetic order, of which none was calculated, may be lower.", "r²SCAN can give a metal moments that are too large, or that the real one lacks, and can choose the wrong order.", "r²SCAN's large moments on Cr made several metals' volumes over 5% too large in our tests.", "r²SCAN puts the magnetic metals Cr, Fe and Co too low in energy beside many of their compounds, so this crystal's energy above the hull may be too high."], "caution": "Some of these results are doubtful; see the notes after them.", "values": {"sites": {"Cr1": {"Vzz_1e21_V_per_m2": -4.67, "asymmetry": 0.0, "isotope": "53Cr", "quadrupole_coupling_size_MHz": 16.9, "highest_NQR_line_MHz": 8.47}, "Cr2": {"Vzz_1e21_V_per_m2": -5.37, "asymmetry": 0.18, "isotope": "53Cr", "quadrupole_coupling_size_MHz": 19.5, "highest_NQR_line_MHz": 9.79}, "Pd": {"Vzz_1e21_V_per_m2": null}, "N": {"Vzz_1e21_V_per_m2": 1.52, "asymmetry": 0.0, "Vzz_axis": "along c (towards a neighbouring Cr)", "isotope": "14N", "quadrupole_coupling_size_MHz": 0.753, "highest_NQR_line_MHz": 0.565}}}, "structure": {"cell": {"a": 3.943, "c": 4.037}, "sites": [["Cr", "1a", 0, 0, 0], ["Cr", "2g", 0, 0.5, 0.4733], ["Pd", "1b", 0.5, 0.5, 0], ["N", "1d", 0, 0, 0.5]], "relaxed_in": "r²SCAN", "starting_structure": "a calculated one from the Materials Project"}, "ground_state": {"method": "r²SCAN", "program": "dft", "energy_above_hull_meV_per_atom": 24, "magnetic_order": "antiferromagnetic"}, "notes_on_the_results": {"notes": ["In 10²¹ V/m², Vzz comes out as −0.19 (asymmetry 0.00) at Pd. That isn't given as a value, since it's what is left of large parts that cancel, on which our codes have disagreed.", "By Löwdin's projections, N's p orbital along the axis of Vzz holds 1.42 electrons, and the two across it 1.47 each on average. These counts move charge from anions to cations, so they compare only between sites with like neighbours, and to about 0.03 electron. In our tests an imbalance of under 0.2 electron followed the gradient poorly.", "At Cr1 and Cr2, a coarser mesh of k-points may change the gradient by up to a quarter, or by 0.04 × 10²¹ V/m² where it is small.", "The remaining notes are on the crystal's structure and ground state.", "The crystal's relaxation began in space group Pm-3m with 5 atoms in the primitive cell, and didn't keep that symmetry."]}, "run_times": {"this_property": ["r²SCAN single point with electric field gradients, 2 runs (10 atoms, spin-polarised): 29 s (1,440 k-points) and 62 s (3,150 k-points) on 16 vCPUs (AMD EPYC).", "r²SCAN single point (10 atoms, 1,024 k-points, spin-polarised): 29 s on 16 vCPUs (AMD EPYC).", "Together these used 32 vCPU-minutes."]}}